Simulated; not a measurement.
{"formula": "C7H7Br", "space_group": "P2_1", "property": "orbital make-up of the electronic states", "method": {"name": "r²SCAN+rVV10, with Löwdin's projections of the states", "program": "our DFT code", "known_error": "In our tests on 61 crystals, our DFT code and VASP agreed within 0.05 eV on a centre and 1 point on a share nine times in ten, but another choice of orbitals often changes a share by 10 to 60% of itself, and typically moves a centre by 0.1 eV, or by 0.3 for an early metal's d and 0.7 for a metal's p."}, "notes": ["Our DFT code projects the states on free atoms' orbitals, made orthogonal by Löwdin's method, and our own script averages over energy, so counts and shares are approximate.", "A shell's centre is the mean energy of the middle 80% of its filled states, over all its element's atoms, and its marks are the means around their 10% and 90% points. Its count includes its share of the bonds, so a formally empty shell has one too.", "Energies are from the valence-band top, and states are counted down to −12 eV, or −17 for C 2p and Br 4p. A shell may have gaps between its marks, so its centre is a mean and needn't be a level. Weight in a distant band can pull a mark far out, and the centre too.", "The shares of the highest filled and the lowest empty state are means over any states that are degenerate with them. Those within 0.3 eV can differ, since a flatter band nearby can outweigh that state.", "The rest of the states lies in shells that aren't named, such as most elements' outer s, or in no orbital, as between the atoms.", "These states are calculated without spin–orbit coupling, which would split Br 4p.", "The remaining notes are on the crystal's structure and ground state.", "In a crystal of molecules, the gap in r²SCAN+rVV10 was typically 35 to 45% narrower than by G₀W₀ in our tests."], "structure": {"cell": {"a": 4.42, "b": 7.616, "c": 9.304, "beta": 95.1}, "sites": [["C", "2a", -0.0018, 0, 0.1764], ["C", "2a", 0.0285, 0.4705, 0.6778], ["C", "2a", 0.1369, 0.0729, 0.4254], ["C", "2a", 0.1891, 0.1313, 0.1336], ["C", "2a", 0.33, 0.2029, 0.3828], ["C", "2a", 0.3571, 0.2334, 0.2365], ["C", "2a", 0.4381, 0.8727, 0.8092], ["H", "2a", 0.113, 0.0521, 0.5392], ["H", "2a", 0.1334, 0.422, 0.9041], ["H", "2a", 0.1806, 0.3694, 0.6455], ["H", "2a", 0.2086, 0.1545, 0.0198], ["H", "2a", 0.2262, 0.883, 0.7409], ["H", "2a", 0.3939, 0.8631, 0.9221], ["H", "2a", 0.4628, 0.2813, 0.463], ["Br", "2a", 0.37, 0.6095, 0.2083]], "relaxed_in": "r²SCAN+rVV10", "starting_structure": "a measured one from the Crystallography Open Database"}, "values": {"filled_shells": {"C 2p": {"electrons_per_atom": 3.1, "centre_eV": null, "lower_mark_eV": null, "upper_mark_eV": -0.9}, "H 1s": {"electrons_per_atom": 0.7, "centre_eV": -5.67, "lower_mark_eV": -10.2, "upper_mark_eV": -2.7}, "Br 4p": {"electrons_per_atom": 5.2, "centre_eV": -1.88, "lower_mark_eV": -4.8, "upper_mark_eV": -0.9}}, "shares_within_0.3_eV_of_the_valence_band_top_percent": {"C 2p": 88, "Br 4p": 11, "H 1s": 1, "the rest": 1}, "shares_within_0.3_eV_of_the_conduction_band_bottom_percent": {"C 2p": 70, "Br 4p": 19, "H 1s": 1, "the rest": 10}, "shares_of_the_highest_filled_state_percent": {"C 2p": 90, "Br 4p": 9, "H 1s": 1}, "shares_of_the_lowest_empty_state_percent": {"C 2p": 78, "Br 4p": 12, "H 1s": 1, "the rest": 9}}, "ground_state": {"method": "r²SCAN+rVV10", "program": "our DFT code", "energy_above_hull_meV_per_atom": 122, "magnetic_order": "none"}, "notes_on_the_results": {"notes": ["Part of C 2p lies far down, among the s bands, which pull its lower mark down to −11.1 eV, and can pull its centre too, which comes out at −4.90 eV, so neither is given as a value.", "The remaining notes are on the crystal's structure and ground state.", "Its volume ends 7% smaller than in the measured structure from which it began. The calculation leaves out thermal and zero-point expansion."]}, "run_times": {"this_property": ["Our DFT code, r²SCAN+rVV10 single point with density of states (30 atoms, 72 k-points, 624-point k-mesh for the density of states): 62 s on 16 vCPUs (AMD EPYC)."]}}